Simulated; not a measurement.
{"formula": "NaCaMnO4", "space_group": "Cmcm", "property": "relaxed structure and formation energy", "method": {"name": "r²SCAN+U (U = 1.7 eV on Mn)", "program": "dft", "known_error": "On oxides and halides with a U in our tests, it missed measured formation enthalpies by 0.03 eV per atom and volumes by 1% on average. Its competing phases and elements may have used any of our builds. Put on one zero, their energies agreed within 0.13 meV per atom in nine of ten, but about one magnetic run in fifty ended in another state."}, "notes": ["A learned potential took the relaxation's first steps, and DFT finished it. No distortion of lower symmetry was looked for, except any that an order of spins or orbitals brings, so the crystal may be unstable against one.", "The hull is built from a list of measured and predicted phases of these elements, in the same method. Most of those were relaxed by a learned potential and then loosely by DFT, which in a few left the potential's cell as it was.", "The energies of the metals with a U, and of O₂, F₂ and Cl₂, each have a shift that is fitted to measured formation enthalpies.", "A label such as O1 counts that element's sites, in the structure's order.", "The formation energy is relative to bcc Na, fcc Ca, Mn's fitted energy and O₂'s fitted energy.", "Our list of phases has no other structure of this formula, so none was compared.", "In our tests on oxides, the gap in r²SCAN with a U missed measured ones by 0.5 eV on average, and was about as often too wide as too narrow.", "r²SCAN+U can choose the wrong magnetic order, or give one to a crystal that really has none."], "caution": "Some of these results are doubtful; see the notes after them.", "structure": {"cell": {"a": 5.791, "b": 9.189, "c": 7.15}, "sites": [["Na", "4c", 0, 0.3206, 0.25], ["Ca", "4a", 0, 0, 0], ["Mn", "4c", 0, 0.6478, 0.25], ["O", "8f", 0, 0.2477, 0.5599], ["O", "8g", 0.2393, 0.5374, 0.25]], "relaxed_in": "r²SCAN+U (U = 1.7 eV on Mn)", "before_relaxation": {"source": "a calculated one from the Open Quantum Materials Database", "space_group": "Cmcm", "cell": {"a": 5.769, "b": 9.167, "c": 7.129}, "sites": [["Na", "4c", 0, 0.3196, 0.25], ["Ca", "4a", 0, 0, 0], ["Mn", "4c", 0, 0.6471, 0.25], ["O", "8f", 0, 0.247, 0.5566], ["O", "8g", 0.2419, 0.5343, 0.25]]}}, "values": {"formation_energy_eV_per_atom": -2.191, "energy_above_hull_meV_per_atom": 36, "band_gap_eV": 2.18, "gap_is_direct": false, "least_direct_gap_eV": 2.33, "density_g_per_cm3": 3.18, "volume_Å3_per_atom": 13.59, "magnetic_order": "antiferromagnetic", "kind_of_order_is_decided_in_this_method": true, "net_moment_μB_per_formula_unit": 0.0, "dimensions_of_bonding": 3, "is_polar": false, "nearest_neighbours_Å": {"Mn–O": 1.66, "Na–O": 2.31, "Ca–O": 2.32}, "neighbours": {"Na": "6 O (2 at 2.31, 2 at 2.43 and 2 at 3.01 Å) and 1 Mn at 3.01 Å [4 more O at 3.26 Å]", "Ca": "6 O (2 at 2.32 and 4 at 2.36 Å) [CaO₆ octahedron, angles 79 to 101°]", "Mn": "4 O (2 at 1.66 and 2 at 1.72 Å) [MnO₄ tetrahedron]", "O1": "1 Mn at 1.66 Å, 1 Na at 2.31 Å and 1 Ca at 2.32 Å", "O2": "1 Mn at 1.72 Å, 2 Ca at 2.36 Å and 2 Na at 2.43 and 3.01 Å"}, "shortest_distances_of_other_pairs_Å": {"Na–Ca": 3.45, "Ca–Ca": 3.57, "Ca–Mn": 3.66}, "lowest_mixture_of_other_formulas": [{"formula": "Na2MnO3", "space_group": "C2/m", "share_of_atoms": 0.429, "formation_energy_eV_per_atom": -1.938, "structure_is_from": "the Materials Project"}, {"formula": "Ca2Mn3O8", "space_group": "C2/m", "share_of_atoms": 0.232, "formation_energy_eV_per_atom": -2.432, "structure_is_from": "the Materials Project"}, {"formula": "CaO2", "space_group": "C2/c", "share_of_atoms": 0.214, "formation_energy_eV_per_atom": -2.259, "structure_is_from": "OQMD"}, {"formula": "Ca2MnO4", "space_group": "I4_1/acd", "share_of_atoms": 0.125, "formation_energy_eV_per_atom": -2.784, "structure_is_from": "the Materials Project"}], "energy_above_that_mixture_meV_per_atom": 36}, "notes_on_the_results": {"notes": ["The lowest orders that were compared lie within 1 meV per magnetic atom of each other, so in this method the crystal would order only below about 10 K, if at all, unless other pairs of spins couple more strongly.", "Through its 6 O, Na shares faces with 2 Ca, an edge with 1 Mn, and corners with 4 Na (Na–O–Na 175°), 4 Ca and 4 Mn. Through its 6 O, Ca shares faces with 2 Na, edges with 2 Ca, and corners with 4 Na and 6 Mn. Through its 4 O, Mn shares an edge with 1 Na, and corners with 4 Na and 6 Ca.", "The relaxed crystal is itself among the listed phases, one from OQMD.", "Occupations of the d shells' natural orbitals, out of 1 for each spin, with U = 1.7 eV on Mn: Mn, majority 0.99 × 2, 0.48, 0.47 × 2 and minority 0.39, 0.38 × 2, 0.27, 0.25.", "The electrons with a U may settle in several states, and this is the lowest that a search found in this cell.", "The band gap is indirect, from the zone-boundary point k = (0, 0, 0.5) to the zone-boundary point k = (0.5, 0.5, 0). The least direct gap lies at a point near k = (0.42, 0, 0). Here k is in the reciprocal axes of the conventional cell."]}, "run_times": {"relaxation_and_ground_state": ["The learned potential PET-OMat, first guess at the structure, which DFT may not use (14 atoms): 9 s on 4 vCPUs (Intel Xeon).", "r²SCAN+U single point, 17 runs: from 4 s (14 atoms, 45 k-points, light settings) to 45 s (28 atoms, 32 k-points, spin-polarised, light settings) on 4 vCPUs, summing to 4.3 min.", "r²SCAN+U single point, 2 runs (spin-polarised): 9 s (28 atoms, 24 k-points, light settings) and 25 s (14 atoms, 192 k-points) on 16 vCPUs (AMD EPYC).", "r²SCAN+U search for the lowest filling of the orbitals, 2 runs (14 atoms, 18 k-points, spin-polarised, light settings): 8 to 15 s each on 4 vCPUs.", "r²SCAN+U relaxation (14 atoms, 48 k-points, spin-polarised, 5 steps): 16 s on 4 vCPUs (Intel Xeon 6975P-C).", "r²SCAN+U single point with band energies, 3 runs (14 atoms, 192 k-points, spin-polarised): from 19 s (bands at 8 k-points) to 95 s (bands at 78 k-points) on 4 vCPUs (AMD EPYC), summing to 2.4 min.", "Together these used 39 vCPU-minutes."]}}